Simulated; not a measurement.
{"formula": "MnZnGa2", "space_group": "P4/mmm", "property": "magnetic ground state among collinear orders", "method": {"name": "r²SCAN", "program": "dft", "known_error": "On metals of V to Ni other than oxides and halides in our tests, it told rightly whether a magnet has a net moment or is an antiferromagnet in 82 of 96, made strong magnets' net moments 14% too large on average, and gave moments to 13 of 22 that have no magnetic order. Its competing phases and elements may have used any of our builds. Put on one zero, their energies agreed within 0.13 meV per atom in nine of ten, but about one magnetic run in fifty ended in another state."}, "notes": ["The moments are spins alone, and a site's is that within a sphere whose radius is about 0.4 of its atom's shortest bond.", "Plain r²SCAN's moments in the antiferromagnetic metals that we tested were about right where the measured ones are large, but 1 to 2 μB too high where those are about 2 μB or less. Plain r²SCAN also gives moments, small or large, to many metals that have no magnetic order."], "caution": "Some of these results are doubtful; see the notes after them.", "structure": {"cell": {"a": 3.924, "c": 3.818}, "sites": [["Mn", "1a", 0, 0, 0], ["Zn", "1c", 0.5, 0.5, 0], ["Ga", "2e", 0, 0.5, 0.5]], "relaxed_in": "r²SCAN", "starting_structure": "a calculated one from the Alexandria database"}, "values": {"magnetic_order": "antiferromagnetic", "kind_of_order_is_decided_in_this_method": true, "net_moment_μB_per_formula_unit": 0.0, "site_moments_μB": {"Mn": [3.62, -3.62]}, "list_of_orders": [{"order": "the ground state's order (spins opposed in all of the Mn–Mn pairs at 3.87 Å and all at 3.91 Å)", "energy_meV_per_magnetic_atom": -108}, {"order": "parallel spins", "energy_meV_per_magnetic_atom": 0}, {"order": "spins opposed in all of the Mn–Mn pairs at 3.87 Å and none at 3.91 Å", "energy_meV_per_magnetic_atom": 53}, {"order": "spins opposed in none of the Mn–Mn pairs at 3.87 Å and half at 3.91 Å", "energy_meV_per_magnetic_atom": 57}]}, "ground_state": {"method": "r²SCAN", "program": "dft", "energy_above_hull_meV_per_atom": 18}, "notes_on_the_results": {"notes": ["By their coarse meshes of k-points, the list's energies can be several meV off.", "Spins are opposed in all of the Mn–Mn pairs at 3.82 Å and in all at 3.92 Å. The spins form alternating (111) layers, 2.2 Å apart.", "This is the lowest state found from six collinear starts. The list's distances and energies, per Mn, are from rougher runs with fewer k-points, on the structure relaxed from parallel spins. With the two compared states relaxed and with the full k-points, this state lies 104 meV per Mn below parallel spins. The list leaves out further states, from +211 up."]}}